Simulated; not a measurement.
{"reaction": "B(allyl)Cl2 → BCl2 + allyl", "what": "Loss of allyl from (allyl)dichloroborane as a radical, in the gas", "ligands": {"allyl": "allyl"}, "about": "Each species is calculated as one uncharged molecule in vacuum, in its lowest form found, whatever its form in a real solid, liquid or vapour. Molecules are chosen to fill series, and some have never been made.", "series": ["Loss of allyl from M(allyl)Cl2 as a radical, in the gas", "Loss of X from BCl2X as a radical, in the gas"], "method": {"program": "The DFT code, in Gaussian basis sets, with all electrons and scalar relativity (X2C).", "structures": "Shapes, conformers and spins were searched with the learned potential OrbMol-v2. The lowest few of each spin were then relaxed in PBE0-D3(BJ), which also gave the harmonic vibrations. That used x2c-TZVPPall on C and H, and the energies' basis on other atoms.", "energies": "Single points on those structures, each with a search for lower electronic states, in x2c-TZVPPall (quadruple zeta from K on) with added diffuse functions, and with no counterpoise correction. Open shells are unrestricted, and so is a singlet where that lowers it. Each species has the spin that is lowest in ωB97M-V, which is the main method. ωB97M(2) is a double hybrid.", "CCSD(T)": "On restricted Hartree–Fock orbitals, in x2c-TZVPPall, plus MP2's change on going to x2c-QZVPPall with added diffuse functions. Hf to Hg instead have cc-pwCVTZ-PP and cc-pwCVQZ-PP, with core potentials. The valence is correlated, with any shells just under it, and the rest is frozen. It isn't extrapolated to a complete basis. Where CCSD(T)'s reference wasn't Hartree–Fock's lowest determinant, both runs of MP2 kept that reference, by maximum overlap. ", "thermal_terms": "An ideal gas at 1 bar, of rigid rotors with PBE0-D3(BJ)'s unscaled harmonic vibrations. The entropy of modes under about 100 cm⁻¹ is damped by Grimme's formula. Only one conformer counts, so entropies and free energies of floppy molecules are rough. All the methods share these terms, and the spin–orbit shift.", "charges_and_bond_orders": "Intrinsic charges and spin populations come from the DFT code's own form of intrinsic atomic orbitals, and bond orders are Wiberg–Mayer indices in similar orbitals.", "spin_orbit_coupling": "Only degenerate radicals' first-order lowering is counted, from their PBE0 orbitals, or for a free atom from the DFT code's built-in PBE atom."}, "check_against_measurements": "This reaction counts as unchecked, as the check had too few cases like it. On 36 measured main-group bond enthalpies (nearly all to H, halogens or alkyls, and none of them to Ga or In), ωB97M-V is off by a mean of 10 kJ/mol (3.1%), and passes the marks that were set beforehand.", "check_of_the_search": "Of 139 random reactions that were searched again, with 2.5 times the effort and other random starts, 0 of 263 species and 2 of 32 saddles came out over 4 kJ/mol lower. The largest fall in a barrier was 41 kJ/mol (13%). The reaction enthalpies moved by a mean of 0.1 kJ/mol (0.04%). That leaves out 1 whose repeat hadn't ended.", "doubts": ["Some of these results are doubtful; see the notes after them."], "products_less_reactants": {"enthalpy_at_298_K_kJ_per_mol": {"ωB97M-V": 378.8, "PBE0-D3(BJ)": 355.1, "r²SCAN-D4": 328.9, "ωB97M(2)": 378.7, "CCSD(T)": 368.9}, "agreement": "The 5 values agree on its sign. They span 50 kJ/mol, or 13% of ωB97M-V's.", "its_parts_kJ_per_mol": {"ωB97M-V electronic energy": 392.5, "spin–orbit shift": 0.0, "PBE0-D3(BJ) zero-point energy": -16.0, "heating to 298 K": 2.4}, "PBE0-D3(BJ)_entropy_at_298_K_J_per_mol_K": 164, "ωB97M-V_Gibbs_energy_at_1_bar_kJ_per_mol": {"298 K": 330, "500 K": 295, "700 K": 260}, "D3(BJ)_dispersion's_part_of_PBE0's_value_kJ_per_mol": 9.5}, "the_broken_bond_in_PBE0-D3(BJ)": {"ligand": "allyl", "binds": "by 1 of its 3 possible donor atoms", "distances_Å": {"B–C": [1.562, 2.602, 3.657]}, "sum_of_those_bonds'_orders": 1.03, "relaxed_force_constant_N_per_m": 370, "ligand's_intrinsic_charge_e": -0.1, "ligand's_Bader_charge_e": -0.6, "electronic_energy_to_part_the_unrelaxed_fragments_kJ_per_mol": 452, "their_relaxation_afterwards_kJ_per_mol": {"the rest": -6, "the ligand": -78}}, "ceilings_on_the_rate": {"method": "A rough ceiling, as no path was searched: the equilibrium constant, times the rate at which the two products would rejoin if every collision of hard spheres 5 Å across did so, and at most kT/h. A barrier to rejoining, a change of spin or the need to line up makes the real rate lower, perhaps by powers of ten. It's the forward rate alone, in the high-pressure limit, so a small molecule at a reactor's pressure can be far slower, and a surface far faster. The rates aren't checked against measurements, and an error of 10 kJ/mol changes one 8-fold at 300 °C. The methods share their entropies, whose error can be tenfold too, and isn't in the spread.", "200 °C": {"log10_of_the_rate_per_s": {"ωB97M-V": -23.2, "PBE0-D3(BJ)": -20.6, "r²SCAN-D4": -17.7, "ωB97M(2)": -23.2, "CCSD(T)": -22.2}, "spread_across_methods_in_powers_of_ten": 5.5, "in_ωB97M-V": {"set_by": "the products' parting", "ΔH_kJ_per_mol": 378, "log10_of_the_prefactor_of_exp(−ΔH/RT)_per_s": 18.5}}, "300 °C": {"log10_of_the_rate_per_s": {"ωB97M-V": -15.9, "PBE0-D3(BJ)": -13.8, "r²SCAN-D4": -11.4, "ωB97M(2)": -15.9, "CCSD(T)": -15.0}, "spread_across_methods_in_powers_of_ten": 4.5, "in_ωB97M-V": {"set_by": "the products' parting", "ΔH_kJ_per_mol": 378, "log10_of_the_prefactor_of_exp(−ΔH/RT)_per_s": 18.5}}, "400 °C": {"log10_of_the_rate_per_s": {"ωB97M-V": -10.8, "PBE0-D3(BJ)": -8.9, "r²SCAN-D4": -6.9, "ωB97M(2)": -10.8, "CCSD(T)": -10.0}, "spread_across_methods_in_powers_of_ten": 3.9, "in_ωB97M-V": {"set_by": "the products' parting", "ΔH_kJ_per_mol": 377, "log10_of_the_prefactor_of_exp(−ΔH/RT)_per_s": 18.4}}}, "species": [{"species": "B(allyl)Cl2", "name": "(allyl)dichloroborane", "formula": "C3H5BCl2", "spin": "singlet", "starts_relaxed": {"by the learned potential": 36, "by DFT, until clearly higher": 3}, "in_PBE0-D3(BJ)": {"bonds_to_the_centre": [{"ligand": "allyl", "count": 1, "binds": "by 1 of its 3 possible donor atoms", "distances_Å": {"B–C": [1.562, 2.602, 3.657]}, "sum_of_those_bonds'_orders": 1.03, "relaxed_force_constant_N_per_m": 370, "ligand's_intrinsic_charge_e": -0.1}, {"ligand": "Cl", "count": 2, "distances_Å": {"B–Cl": 1.746}, "bond_order": 1.22, "relaxed_force_constant_N_per_m": 342, "ligand's_intrinsic_charge_e": -0.06}], "angles_degrees": {"Cl–B–Cl": [118], "Cl–B–allyl": [120, 123]}, "centre's_charge_e": {"intrinsic": 0.24, "Bader": 2.02}, "dipole_moment_D": 1.14, "highest_filled_level_eV": -7.57, "orbital_gap_eV": 6.22, "zero_point_energy_kJ_per_mol": 201.8, "entropy_at_298_K_J_per_mol_K": 364, "strongest_harmonic_infrared_bands_[cm⁻¹,km/mol]": [[926, 152], [960, 132], [1075, 112], [1091, 63], [1283, 73]], "atoms_Å": "B 0.000 0.000 0.000; C 1.443 -0.381 -0.460; C 2.428 -0.709 0.611; C 3.565 -0.061 0.810; H 1.298 -1.252 -1.120; H 1.822 0.406 -1.118; H 2.166 -1.533 1.269; H 3.863 0.770 0.178; H 4.239 -0.337 1.611; Cl -0.583 -0.310 1.617; Cl -1.109 0.724 -1.145"}}, {"species": "BCl2", "name": "boron dichloride", "formula": "BCl2", "spin": "doublet", "⟨S²⟩_in_ωB97M-V": 0.752, "starts_relaxed": {"by the learned potential": 8, "by DFT, until clearly higher": 3}, "in_PBE0-D3(BJ)": {"bonds_to_the_centre": [{"ligand": "Cl", "count": 2, "distances_Å": {"B–Cl": 1.719}, "bond_order": 1.35, "relaxed_force_constant_N_per_m": 373, "ligand's_intrinsic_charge_e": -0.01}], "angles_degrees": {"Cl–B–Cl": [125]}, "centre's_charge_e": {"intrinsic": 0.02, "Bader": 1.42}, "centre's_intrinsic_spin_population": 0.88, "dipole_moment_D": 0.28, "highest_filled_level_eV": -6.45, "orbital_gap_eV": 4.4, "zero_point_energy_kJ_per_mol": 11.9, "entropy_at_298_K_J_per_mol_K": 270, "strongest_harmonic_infrared_bands_[cm⁻¹,km/mol]": [[282, 1], [703, 19], [1008, 388]], "atoms_Å": "B 0.000 0.000 0.000; Cl -1.614 -0.338 0.486; Cl 0.955 -0.980 -1.041"}}, {"species": "allyl", "name": "allyl radical", "formula": "C3H5", "smiles": "[CH2]C=C", "spin": "doublet", "⟨S²⟩_in_ωB97M-V": 0.783}], "notes_on_the_results": {"doubts": ["The DFT code warned of allyl in CCSD(T) (reference not lowest), so that method's value is less sure."]}, "run_times": ["search over shapes, conformers and spins, with the learned potential OrbMol-v2, 3 runs (3 to 11 atoms): 9 to 46 s each on 4 vCPUs (AMD EPYC, Intel Xeon).", "PBE0-D3(BJ) relaxations and vibrations, in the DFT code, 3 runs (3 to 11 atoms): 36 to 178 s each on 4 vCPUs (AMD EPYC, Intel Xeon).", "single points in four functionals, with PBE0's charges and bond orders, in the DFT code, 3 runs (3 to 11 atoms): 13 to 70 s each on 4 vCPUs (AMD EPYC).", "CCSD(T) in a triple-zeta basis, and MP2 in a quadruple-zeta one, in the DFT code (11 atoms): 45 s on 16 vCPUs (Intel Xeon).", "CCSD(T) in a triple-zeta basis, and MP2 in a quadruple-zeta one, in the DFT code (3 atoms): 8 s on 4 vCPUs (AMD EPYC).", "CCSD(T) in a triple-zeta basis, and MP2 in a quadruple-zeta one, in the DFT code, 2 runs (8 atoms): 27 to 34 s each on 8 vCPUs (AMD EPYC).", "PBE0-D3(BJ) single points of the two unrelaxed fragments, in the DFT code (3 atoms): 6 s on 4 vCPUs (AMD EPYC)."]}